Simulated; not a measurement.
{"formula": "CsCdPuS3", "space_group": "Cmcm", "property": "orbital make-up of the electronic states", "method": {"name": "r²SCAN+rVV10, with Löwdin's projections of the states", "program": "our DFT code", "known_error": "In our tests on 61 crystals, our DFT code and VASP agreed within 0.05 eV on a centre and 1 point on a share nine times in ten, but another choice of orbitals often changes a share by 10 to 60% of itself, and typically moves a centre by 0.1 eV, or by 0.3 for an early metal's d and 0.7 for a metal's p."}, "notes": ["Our DFT code projects the states on free atoms' orbitals, made orthogonal by Löwdin's method, and our own script averages over energy, so counts and shares are approximate.", "A shell's centre is the mean energy of the middle 80% of its filled states, over all its element's atoms, and its marks are the means around their 10% and 90% points. Its count includes its share of the bonds, so a formally empty shell has one too.", "In our tests against measurement (in arXiv:1505.05245 and arXiv:2007.11150), r²SCAN put the d states of Zn and Cd 1.6 to 3.2 eV too high.", "Energies are from the valence-band top, and states are counted down to −12 eV, or −17 for Cs 5p, Cd 4d, Pu 6d and S 3p. A shell may have gaps between its marks, so its centre is a mean and needn't be a level. Weight in a distant band can pull a mark far out, and the centre too.", "In reality the 5f states of Pu are much changed by spin–orbit coupling and by correlation, which are left out, so their figures are only a rough guide.", "The shares of the highest filled and the lowest empty state are means over any states that are degenerate with them. Those within 0.3 eV can differ, since a flatter band nearby can outweigh that state.", "The rest of the states lies in shells that aren't named, such as most elements' outer s, or in no orbital, as between the atoms. Most metals' empty p shells aren't projected on, so their neighbours' counts and shares take in part of that weight.", "The empty d shell of Cs isn't projected on, so the other atoms' shares take in part of that weight.", "The d shell of Pu is wide enough to take in part of the neighbours' states, so its weight in the filled states can be too high.", "These states are calculated without spin–orbit coupling, which would split Cs 5p.", "The remaining notes are on the crystal's structure and ground state.", "A partly filled 5f shell has several states in r²SCAN, and a calculation can end in one that is up to 0.1 eV per atom above the lowest, with another gap and another ranking of the magnetic orders.", "r²SCAN puts the filled 5f levels of plutonium too high and the empty ones too low, so the real gap may be much wider than r²SCAN's.", "r²SCAN+rVV10 can choose the wrong magnetic order, or give one to a crystal that really has none."], "caution": "The crystal's structure or ground state is in some doubt; see the notes after the results.", "values": {"filled_shells": {"Cs 5p": {"electrons_per_atom": 6.0, "centre_eV": -8.97, "lower_mark_eV": -9.4, "upper_mark_eV": -8.7}, "Cd 4d": {"electrons_per_atom": 10.0, "centre_eV": -9.21, "lower_mark_eV": -9.5, "upper_mark_eV": -8.8}, "Pu 6d": {"electrons_per_atom": 2.1, "centre_eV": null, "lower_mark_eV": null, "upper_mark_eV": -2.6}, "Pu 5f": {"electrons_per_atom": 5.3, "centre_eV": -0.74, "lower_mark_eV": -2.2, "upper_mark_eV": -0.1}, "S 3p": {"electrons_per_atom": 4.8, "centre_eV": -2.96, "lower_mark_eV": -4.7, "upper_mark_eV": -2.0}}, "shares_within_0.3_eV_of_the_valence_band_top_percent": {"Pu 5f": 95, "S 3p": 4, "the rest": 1}, "shares_within_0.3_eV_of_the_conduction_band_bottom_percent": {"Pu 5f": 89, "S 3p": 5, "Pu 6d": 3, "the rest": 3}, "shares_of_the_highest_filled_state_percent": {"Pu 5f": 78, "S 3p": 20, "the rest": 1}, "shares_of_the_lowest_empty_state_percent": {"Pu 5f": 93, "S 3p": 2, "the rest": 5}, "other_spins_edge_below_the_valence_band_top_eV": 1.73, "other_spins_edge_above_the_conduction_band_bottom_eV": 1.05, "top_and_bottom_have_opposite_spins": false}, "structure": {"cell": {"a": 4.204, "b": 15.216, "c": 10.927}, "sites": [["Cs", "4c", 0, 0.2607, 0.25], ["Cd", "4c", 0, 0.5428, 0.25], ["Pu", "4a", 0, 0, 0], ["S", "4c", 0, 0.9438, 0.25], ["S", "8f", 0, 0.3813, 0.5489]], "relaxed_in": "r²SCAN+rVV10", "starting_structure": "a calculated one from the Alexandria database"}, "ground_state": {"method": "r²SCAN+rVV10", "program": "our DFT code", "energy_above_hull_meV_per_atom": 1, "magnetic_order": "ferromagnetic", "kind_of_order_is_decided_in_this_method": false}, "notes_on_the_results": {"notes": ["Part of Pu 6d lies far down, among the s bands, which pull its lower mark down to −13.1 eV, and can pull its centre too, which comes out at −5.42 eV, so neither is given as a value.", "The highest energy at which Cs 5p holds most of the states is −8.65 eV, and the next band begins 2.65 eV above that.", "The remaining notes are on the crystal's structure and ground state.", "The ground state's moments on plutonium are the spins alone, without the orbital moments that spin–orbit coupling brings. The real moments on plutonium, and their order, may be quite different, or they may vanish.", "The magnetic order is undecided, since the lowest states are too close to rank with confidence."]}, "run_times": {"this_property": ["Our DFT code, r²SCAN+rVV10 single point with density of states (12 atoms, 147 k-points, 980-point k-mesh for the density of states, spin-polarised): 3.5 min on 16 vCPUs (Intel Xeon)."]}}